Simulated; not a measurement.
{"formula": "Ga3AlN4", "space_group": "Cm", "property": "shifts of the vibrations at Γ with pressure", "method": {"name": "harmonic modes at Γ, from force constants by perturbation theory in r²SCAN, in cells with 2% less and more volume, with the shape and atoms relaxed", "program": "The DFT code, with our own scripts for the modes and their slopes", "known_error": "In our tests on 14 insulators without moments, half of 62 measured slopes, all under 10 cm⁻¹ per GPa, were met within 0.4, and nine in ten within 1.1."}, "notes": ["A Grüneisen parameter is −d ln ν/d ln V, and a slope is that times the frequency over the bulk modulus, both at zero pressure and 0 K.", "In our tests, two codes' Grüneisen parameters differed by up to 0.15 for lines above 170 cm⁻¹, and mostly by up to 0.4 for those from 90 to 150, and none under 90 was compared. For a line near 90 cm⁻¹ that pressure softens fast, they were −5.9 and −4.4.", "Polar modes are taken at their transverse frequencies.", "The cell's angles change too, so the axes' changes needn't add up to the volume's.", "The remaining notes are on the crystal's structure and ground state.", "The gap in r²SCAN is typically 20 to 30% too narrow, by our tests."], "values": {"highest_mode_slope_cm-1_per_GPa": 4.4, "highest_mode_gruneisen_parameter": 1.23, "least_gruneisen_parameter_of_modes_from_50_cm-1": -0.2, "modes": [{"frequency_cm-1": 152, "symmetry": "A″", "allowed_in": "Raman and infrared", "gruneisen_parameter": -0.2, "slope_cm-1_per_GPa": -0.2, "kinetic_energy_and_motion": "Ga 86%"}, {"frequency_cm-1": 154, "symmetry": "A′", "allowed_in": "Raman and infrared", "gruneisen_parameter": -0.2, "slope_cm-1_per_GPa": -0.1, "kinetic_energy_and_motion": "Ga 84%"}, {"frequency_cm-1": 178, "symmetry": "A″", "allowed_in": "Raman and infrared", "gruneisen_parameter": 0.06, "slope_cm-1_per_GPa": 0.1, "kinetic_energy_and_motion": "Ga 92%"}, {"frequency_cm-1": 185, "symmetry": "A′", "allowed_in": "Raman and infrared", "gruneisen_parameter": 0.12, "slope_cm-1_per_GPa": 0.1, "kinetic_energy_and_motion": "Ga 79%"}, {"frequency_cm-1": 199, "symmetry": "A′", "allowed_in": "Raman and infrared", "gruneisen_parameter": 0.1, "slope_cm-1_per_GPa": 0.1, "kinetic_energy_and_motion": "Ga 72%, Al 16%"}, {"frequency_cm-1": 248, "symmetry": "A″", "allowed_in": "Raman and infrared", "gruneisen_parameter": 0.05, "slope_cm-1_per_GPa": 0.1, "kinetic_energy_and_motion": "Al 58%, N 23%, Ga 19%"}, {"frequency_cm-1": 343, "symmetry": "A′", "allowed_in": "Raman and infrared", "gruneisen_parameter": 1.03, "slope_cm-1_per_GPa": 1.8, "kinetic_energy_and_motion": "Ga 99%"}, {"frequency_cm-1": 417, "symmetry": "A′", "allowed_in": "Raman and infrared", "gruneisen_parameter": 1.07, "slope_cm-1_per_GPa": 2.2, "kinetic_energy_and_motion": "Ga 44%, Al 39%, N 17%"}, {"frequency_cm-1": 428, "symmetry": "A′", "allowed_in": "Raman and infrared", "gruneisen_parameter": 1.08, "slope_cm-1_per_GPa": 2.3, "kinetic_energy_and_motion": "Ga 42%, Al 40%, N 18%"}, {"frequency_cm-1": 556, "symmetry": "A′", "allowed_in": "Raman and infrared", "gruneisen_parameter": 1.43, "slope_cm-1_per_GPa": 4.0, "kinetic_energy_and_motion": "N 78%; stretches Ga–N"}, {"frequency_cm-1": 566, "symmetry": "A″", "allowed_in": "Raman and infrared", "gruneisen_parameter": 1.49, "slope_cm-1_per_GPa": 4.2, "kinetic_energy_and_motion": "N 86%; stretches Ga–N"}, {"frequency_cm-1": 567, "symmetry": "A′", "allowed_in": "Raman and infrared", "gruneisen_parameter": 1.52, "slope_cm-1_per_GPa": 4.3, "kinetic_energy_and_motion": "N 87%; stretches Ga–N"}, {"frequency_cm-1": 574, "symmetry": "A″", "allowed_in": "Raman and infrared", "gruneisen_parameter": 1.51, "slope_cm-1_per_GPa": 4.3, "kinetic_energy_and_motion": "N 89%; stretches Ga–N"}, {"frequency_cm-1": 590, "symmetry": "A′", "allowed_in": "Raman and infrared", "gruneisen_parameter": 1.41, "slope_cm-1_per_GPa": 4.2, "kinetic_energy_and_motion": "N 85%; stretches Ga–N"}, {"frequency_cm-1": 602, "symmetry": "A″", "allowed_in": "Raman and infrared", "gruneisen_parameter": 1.49, "slope_cm-1_per_GPa": 4.5, "kinetic_energy_and_motion": "N 91%; stretches Ga–N"}, {"frequency_cm-1": 632, "symmetry": "A′", "allowed_in": "Raman and infrared", "gruneisen_parameter": 1.51, "slope_cm-1_per_GPa": 4.8, "kinetic_energy_and_motion": "N 72%, Al 26%; stretches Al–N"}, {"frequency_cm-1": 649, "symmetry": "A′", "allowed_in": "Raman and infrared", "gruneisen_parameter": 1.43, "slope_cm-1_per_GPa": 4.6, "kinetic_energy_and_motion": "N 73%, Al 25%; stretches Al–N and Ga–N"}, {"frequency_cm-1": 655, "symmetry": "A″", "allowed_in": "Raman and infrared", "gruneisen_parameter": 1.62, "slope_cm-1_per_GPa": 5.3, "kinetic_energy_and_motion": "N 72%, Al 28%; stretches Al–N"}, {"frequency_cm-1": 700, "symmetry": "A′", "allowed_in": "Raman and infrared", "gruneisen_parameter": 1.26, "slope_cm-1_per_GPa": 4.4, "kinetic_energy_and_motion": "N 99%; stretches Ga–N"}, {"frequency_cm-1": 703, "symmetry": "A′", "allowed_in": "Raman and infrared", "gruneisen_parameter": 1.28, "slope_cm-1_per_GPa": 4.5, "kinetic_energy_and_motion": "N 99%; stretches Ga–N"}, {"frequency_cm-1": 712, "symmetry": "A′", "allowed_in": "Raman and infrared", "gruneisen_parameter": 1.23, "slope_cm-1_per_GPa": 4.4, "kinetic_energy_and_motion": "N 98%; stretches Al–N and Ga–N"}], "bulk_modulus_GPa": 201, "percent_change_of_axes_for_1_percent_of_volume": {"a": 0.34, "b": 0.34, "c": 0.33}}, "structure": {"cell": {"a": 11.647, "b": 3.164, "c": 5.477, "beta": 118.05}, "sites": [["Ga", "2a", 0, 0, 0], ["Ga", "2a", 0.2487, 0, 0.5817], ["Ga", "2a", 0.498, 0, 0.4964], ["Al", "2a", 0.7482, 0, 0.0808], ["N", "2a", 0.1908, 0, 0.1837], ["N", "2a", 0.4379, 0, 0.7712], ["N", "2a", 0.6879, 0, 0.6937], ["N", "2a", 0.9332, 0, 0.2651]], "relaxed_in": "r²SCAN", "starting_structure": "an ordered model of a disordered alloy, made by putting other elements into a structure from the Materials Project or the Crystallography Open Database and relaxing it with the learned potential PET-OMat"}, "ground_state": {"method": "r²SCAN", "program": "dft", "energy_above_hull_meV_per_atom": 4, "magnetic_order": "none"}, "notes_on_the_results": {"notes": ["A separate calculation of its harmonic spectrum, by frozen waves, found no imaginary mode at its own wavevectors."]}, "run_times": {"this_property": ["r²SCAN relaxation in a fixed cell, 7 runs (8 atoms, 432 k-points): from 7 s (3 steps) to 13 s (4 steps) on 16 vCPUs (AMD EPYC), summing to 71 s.", "r²SCAN DFPT Γ-point phonons with their ground state, 3 runs (8 atoms, 200 k-points): 14 to 18 s each on 16 vCPUs (AMD EPYC), summing to 50 s.", "Together these used 32 vCPU-minutes."]}}